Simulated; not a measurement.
{"formula": "Cs4BaV6O18", "space_group": "R3c", "property": "refractive index and optical absorption", "method": {"name": "r²SCAN by independent particles, moved to HSE06's gap, without excitons, local fields, phonons or spin–orbit coupling", "program": "dft", "known_error": "In our tests on 54 crystals with direct gaps over 1.2 eV, it missed the refractive index measured below the gap by 3% on average, while Abbe numbers were about a quarter too high, and absorption near the edge was often only half the measured."}, "notes": ["The onsets share the error of HSE06's gap. In our tests on 35 oxides of early transition metals to which it gave over 4 eV, HSE06's gap was always wider than the measured one, mostly an edge of absorption, by 1.0 eV on average.", "The remaining notes are on the crystal's structure and ground state.", "In a chromate or an alkali metal's vanadate, the gap in r²SCAN can be too wide, as four were by 15 to 23% in our tests."], "structure": {"cell": {"a": 13.991, "c": 19.894}, "sites": [["Cs", "6a", 0, 0, 0], ["Cs", "18b", 0.0098, 0.4145, 0.0062], ["Ba", "6a", 0, 0, 0.2309], ["V", "18b", 0.0569, 0.2426, 0.1417], ["V", "18b", 0.1284, 0.4047, 0.5329], ["O", "18b", 0.0077, 0.3364, 0.8241], ["O", "18b", 0.031, 0.5155, 0.7395], ["O", "18b", 0.0283, 0.2078, 0.9229], ["O", "18b", 0.099, 0.5473, 0.3762], ["O", "18b", 0.1532, 0.0386, 0.1248], ["O", "18b", 0.1892, 0.0839, 0.8118]], "relaxed_in": "r²SCAN", "starting_structure": "a calculated one from the Materials Project"}, "values": {"refractive_index_at_long_wavelengths": 1.84, "electronic_permittivity": 3.37, "refractive_index_at_589_nm": 1.88, "refractive_index_at_589_nm_by_polarisation": {"across c": 1.88, "along c": 1.89}, "birefringence_at_long_wavelengths": 0.013, "birefringence_at_589_nm": 0.012, "abbe_number": 25, "onset_of_direct_absorption_at_1_per_μm_eV": 4.65, "onset_above_band_gap_eV": 0.0, "onset_of_direct_absorption_at_10_per_μm_eV": 4.87, "direct_absorption_at_589_nm_per_μm": 0, "efficiency_of_an_ideal_solar_cell_0.5_μm_thick_by_direct_absorption_percent": 0.0}, "ground_state": {"method": "r²SCAN", "program": "dft", "energy_above_hull_meV_per_atom": 0, "magnetic_order": "none"}, "notes_on_the_results": {"notes": ["Every transition is moved up by 1.20 eV, which makes the least direct gap 4.65 eV, as in HSE06. That is also its band gap.", "The transition across r²SCAN's least direct gap, at Γ, is weak: its Kane energy 2|p|²/m is 0.15 eV, as a mean over polarisations (0.01 across c and 0.44 along c). Several states lie at each end, and the Kane energy is summed over those at one end. The first transition at that point whose mean Kane energy is 1 eV or more lies 0.39 eV higher.", "The polarisations' onsets lie close together: their spread, from where one reaches 1 per μm to where all do, is 0.04 eV.", "Up to 12 eV, the mean ε₂, smoothed by 0.1 eV, has 6 peaks, of which the lowest in energy and the most prominent are 3.7 at 5.8 eV, 3.9 at 6.2 eV, 3.5 at 8.7 eV and 4.0 at 9.4 eV."]}, "run_times": {"this_property": ["HSE06 single point with band energies (58 atoms, 9 k-points, bands at 3 k-points): 92 s on 32 vCPUs (AMD EPYC).", "r²SCAN single point with independent-particle optics (58 atoms, 3×3×3 k-mesh, 518 bands, k·p interpolation between the k-points): 2.1 min on 16 vCPUs (AMD EPYC).", "r²SCAN single point with independent-particle optics (58 atoms, 3×3×3 k-mesh, 1 k-point for the optics, 172 empty bands): 82 s on 16 vCPUs (AMD EPYC).", "Together these used 1.7 vCPU-hours."]}}